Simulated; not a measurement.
{"formula": "SiO2", "space_group": "Pmmn", "property": "refractive index and optical absorption", "method": {"name": "r²SCAN by independent particles, moved to HSE06's gap, without excitons, local fields, phonons or spin–orbit coupling", "program": "dft", "known_error": "In our tests on 54 crystals with direct gaps over 1.2 eV, it missed the refractive index measured below the gap by 3% on average, while Abbe numbers were about a quarter too high, and absorption near the edge was often only half the measured."}, "notes": ["The onsets share the error of HSE06's gap. In our tests on 19 crystals other than halides to which it gave over 6 eV, HSE06 missed the measured gap, mostly an edge of absorption, by 0.65 eV on average, and was usually too narrow.", "The remaining notes are on the crystal's structure and ground state.", "The gap in r²SCAN is typically 20 to 30% too narrow, by our tests."], "caution": "The crystal's structure or ground state is in some doubt; see the notes after the results.", "structure": {"origin_choice": 2, "cell": {"a": 5.235, "b": 21.942, "c": 11.331}, "sites": [["Si", "2a", 0.25, 0.25, 0.3032], ["Si", "2b", 0.25, 0.75, 0.5331], ["Si", "4e", 0.25, 0.0421, 0.9899], ["Si", "4e", 0.25, 0.0773, 0.7242], ["Si", "4e", 0.25, 0.1173, 0.2262], ["Si", "4e", 0.25, 0.5633, 0.6485], ["Si", "4e", 0.25, 0.6221, 0.4011], ["O", "4c", 0, 0, 0], ["O", "4e", 0.25, 0.0084, 0.6753], ["O", "4e", 0.25, 0.0777, 0.8661], ["O", "4e", 0.25, 0.0918, 0.0937], ["O", "4e", 0.25, 0.1906, 0.2198], ["O", "4e", 0.25, 0.5729, 0.5075], ["O", "4e", 0.25, 0.6904, 0.451], ["O", "4f", 0.0003, 0.25, 0.3854], ["O", "8g", 0.0002, 0.0944, 0.2959], ["O", "8g", 0.0001, 0.6124, 0.3212]], "relaxed_in": "r²SCAN", "starting_structure": "a calculated one from the Materials Project"}, "values": {"refractive_index_at_long_wavelengths": 1.38, "electronic_permittivity": 1.91, "refractive_index_at_589_nm": 1.39, "birefringence_at_long_wavelengths": 0.001, "birefringence_at_589_nm": 0.001, "abbe_number": 87, "onset_of_direct_absorption_at_1_per_μm_eV": 9.19, "onset_above_band_gap_eV": 1.9, "onset_of_direct_absorption_at_10_per_μm_eV": 9.51, "direct_absorption_at_589_nm_per_μm": 0, "efficiency_of_an_ideal_solar_cell_0.5_μm_thick_by_direct_absorption_percent": 0.0}, "measured": ["Measured on SiO2 (α-quartz, P3121): electronic permittivity 2.4.", "Measured on SiO2 (amorphous): electronic permittivity 2.25.", "Measured on SiO2 (amorphous): electronic permittivity 2.13 (293 K, square of refractive index).", "Measured on SiO2 (amorphous): refractive index 1.46 (glass).", "Measured on SiO2 (amorphous, fused quartz): refractive index 1.46 (visible).", "Measured on SiO2 (amorphous): refractive index 1.46 (infrared).", "Measured on SiO2 (quartz, P3121): size of the birefringence 0.00906 (single crystal, at 632.8 nm).", "Measured on SiO2 (quartz, P3121): size of the birefringence 0.009 (approximate value).", "Measured on SiO2 (quartz, P3121): size of the birefringence 0.00911 (single crystal, at 589 nm)."], "ground_state": {"method": "r²SCAN", "program": "dft", "energy_above_hull_meV_per_atom": 20, "magnetic_order": "none"}, "notes_on_the_results": {"notes": ["Every transition is moved up by 1.09 eV, which makes the least direct gap 7.29 eV, as in HSE06. That is also its band gap.", "The transition across r²SCAN's least direct gap, at Γ, is forbidden or nearly so: its Kane energy 2|p|²/m is under 0.01 eV. The first transition at that point whose mean Kane energy is 1 eV or more lies 2.00 eV higher.", "Direct absorption that is under 1 per μm, but can still matter in a thick piece, begins at the least direct gap of 7.29 eV.", "Some polarisation reaches 1 per μm at 9.09 eV, and at 9.24 eV all of them do, a spread of 0.15 eV. By axis, it is first reached at 9.19 eV along a, 9.09 eV along b and 9.24 eV along c.", "Up to 14 eV, the mean ε₂, smoothed by 0.1 eV, has a peak of 2.1 at 11.8 eV.", "The remaining notes are on the crystal's structure and ground state.", "The crystal lies 20 meV per atom above another structure of this formula, a measured one (COD 9005017) in space group P3_221."]}, "run_times": {"this_property": ["HSE06 single point with band energies (72 atoms, 6 k-points, bands at 6 k-points): 82 s on 32 vCPUs (Intel Xeon).", "r²SCAN single point with independent-particle optics (72 atoms, 16 k-points, 8-point k-mesh for the optics, 466 bands, k·p interpolation between the k-points): 2.5 min on 16 vCPUs (Intel Xeon).", "r²SCAN single point with independent-particle optics (72 atoms, 16 k-points, 1 k-point for the optics, 168 empty bands): 86 s on 16 vCPUs (Intel Xeon).", "Together these used 1.8 vCPU-hours."]}}